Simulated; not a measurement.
{"formula": "Th2Te3O11", "space_group": "P2_1/c", "property": "orbital make-up of the electronic states", "method": {"name": "r²SCAN, with Löwdin's projections of the states", "program": "our DFT code", "known_error": "In our tests on 61 crystals, our DFT code and VASP agreed within 0.05 eV on a centre and 1 point on a share nine times in ten, but another choice of orbitals often changes a share by 10 to 60% of itself, and typically moves a centre by 0.1 eV, or by 0.3 for an early metal's d and 0.7 for a metal's p."}, "notes": ["Our DFT code projects the states on free atoms' orbitals, made orthogonal by Löwdin's method, and our own script averages over energy, so counts and shares are approximate.", "A shell's centre is the mean energy of the middle 80% of its filled states, over all its element's atoms, and its marks are the means around their 10% and 90% points. Its count includes its share of the bonds, so a formally empty shell has one too.", "What a shell has below the lowest energy that is counted, as in the 2s bands of N, O and F, is left out, so its count can be short.", "Energies are from the valence-band top, and states are counted down to −12 eV, or −17 for Te 5s. A shell may have gaps between its marks, so its centre is a mean and needn't be a level. Weight in a distant band can pull a mark far out, and the centre too.", "The shares of the highest filled and the lowest empty state are means over any states that are degenerate with them. Those within 0.3 eV can differ, since a flatter band nearby can outweigh that state.", "In reality the 5f states of Th are much changed by spin–orbit coupling and by correlation, which are left out, so their figures are only a rough guide.", "The rest of the states lies in shells that aren't named, such as most elements' outer s, or in no orbital, as between the atoms. Most metals' empty p shells aren't projected on, so their neighbours' counts and shares take in part of that weight.", "The d shell of Th is wide enough to take in part of the neighbours' states, so its weight in the filled states can be too high.", "The f shell of Th is empty in the free atom, so its count is mixed in from other states, and its weight in the filled states depends much on the projection.", "r²SCAN puts the empty f levels of Th too low, so their share of the lowest empty states can be too high.", "These states are calculated without spin–orbit coupling, which would split Te 5p, Th 5f and Th 6d.", "The remaining notes are on the crystal's structure and ground state.", "The gap in r²SCAN is typically 20 to 30% too narrow, by our tests."], "values": {"filled_shells": {"Th 6d": {"electrons_per_atom": 1.3, "centre_eV": -3.44, "lower_mark_eV": -6.0, "upper_mark_eV": -1.5}, "Th 5f": {"electrons_per_atom": 0.6, "centre_eV": -2.26, "lower_mark_eV": -5.1, "upper_mark_eV": -0.8}, "Te 5s": {"electrons_per_atom": 1.2, "centre_eV": -8.5, "lower_mark_eV": -11.0, "upper_mark_eV": -1.5}, "Te 5p": {"electrons_per_atom": 1.7, "centre_eV": -4.52, "lower_mark_eV": -6.2, "upper_mark_eV": -1.4}, "O 2p": {"electrons_per_atom": 4.9, "centre_eV": -2.46, "lower_mark_eV": -5.5, "upper_mark_eV": -0.7}}, "shares_within_0.3_eV_of_the_valence_band_top_percent": {"O 2p": 77, "Te 5p": 9, "Te 5s": 9, "Th 5f": 1, "Th 6d": 1, "the rest": 3}, "shares_within_0.3_eV_of_the_conduction_band_bottom_percent": {"O 2p": 29, "Te 5s": 22, "Te 5p": 16, "Th 5f": 12, "Th 6d": 9, "the rest": 12}, "shares_of_the_highest_filled_state_percent": {"O 2p": 79, "Te 5p": 9, "Te 5s": 9, "Th 5f": 1, "the rest": 2}, "shares_of_the_lowest_empty_state_percent": {"O 2p": 30, "Te 5s": 24, "Te 5p": 13, "Th 6d": 11, "Th 5f": 9, "the rest": 13}}, "structure": {"cell": {"a": 12.472, "b": 5.316, "c": 17.463, "beta": 130.69}, "sites": [["Th", "4e", 0.1489, 0.2285, 0.1013], ["Th", "4e", 0.3447, 0.2112, 0.3964], ["Te", "4e", 0.0553, 0.7058, 0.1918], ["Te", "4e", 0.248, 0.7437, 0.9965], ["Te", "4e", 0.4669, 0.6389, 0.3129], ["O", "4e", 0.0215, 0.6293, 0.072], ["O", "4e", 0.0827, 0.6014, 0.4672], ["O", "4e", 0.1456, 0.1115, 0.7363], ["O", "4e", 0.154, 0.5201, 0.8843], ["O", "4e", 0.2227, 0.594, 0.7393], ["O", "4e", 0.2419, 0.4969, 0.4217], ["O", "4e", 0.2705, 0.5172, 0.0886], ["O", "4e", 0.3464, 0.5068, 0.6143], ["O", "4e", 0.3818, 0.1809, 0.768], ["O", "4e", 0.4199, 0.6017, 0.0318], ["O", "4e", 0.4655, 0.6214, 0.4189]], "relaxed_in": "r²SCAN", "starting_structure": "a measured one from the Crystallography Open Database"}, "ground_state": {"method": "r²SCAN", "program": "our DFT code", "energy_above_hull_meV_per_atom": 1, "magnetic_order": "none"}, "run_times": {"this_property": ["Our DFT code, r²SCAN single point with density of states (64 atoms, 45 k-points, 275-point k-mesh for the density of states): 5.6 min on 16 vCPUs (Intel Xeon)."]}}